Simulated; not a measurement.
{"formula": "C6H2PO2F5", "space_group": "P2_1", "property": "point defect", "of": {"defect": "F vacancy", "site": ["F", "2a", 0.214, 0.455, 0.244]}, "method": {"name": "HSE06 supercell at one k-point, with the atoms held where r²SCAN+rVV10 left them after a search in PBEsol, and corrected for its size", "program": "VASP 6.6.1, with our DFT code for the band gap and the permittivities, and pydefect 0.10.1 for the correction", "known_error": "Seven anion vacancies' levels were 0.5 eV from measured ones on average."}, "notes": ["Charges from +3 to −1 were calculated, in a supercell of 128 atoms whose images lie 11.9 Å apart. There, at one mean-value k-point, away from Γ, VASP relaxed eleven defect structures with PBEsol, and then, with r²SCAN+rVV10, the best at each charge that the defect held. A relaxation stops, often at its first step in the second functional, once it is predicted to gain under 4 meV more in the first or 8 meV in the second, and that gain is counted. One that runs out of steps may have up to 50 meV left. The size correction (after Kumagai and Oba) uses a static permittivity of 2.8 to 3.5 by axis. Of three sites it is on the one that is lowest at a charge of +1, by 0.05 and 0.08 eV in PBEsol. Its other charges were started only there, and on another site its levels may differ. Of the five sites that F has, only three were calculated.", "The remaining notes are on the crystal's structure and ground state.", "In a crystal of molecules, the gap in r²SCAN+rVV10 was typically 35 to 45% narrower than by G₀W₀ in our tests."], "caution": "Some of these results are doubtful; see the notes after them.", "values": {"host_band_gap_eV": 5.04, "stable_charges": [0, -1], "transition_levels": [{"charges": "0/-1", "above_valence_band_eV": 3.14, "below_conduction_band_eV": 1.9}]}, "structure": {"cell": {"a": 5.934, "b": 5.814, "c": 10.704, "beta": 93.9}, "sites": [["C", "2a", 0.0971, 0, 0.3838], ["C", "2a", 0.1105, 0.1921, 0.7899], ["C", "2a", 0.1014, 0.6468, 0.2688], ["C", "2a", 0.116, 0.5479, 0.671], ["C", "2a", 0.216, 0.3946, 0.7565], ["C", "2a", 0.2062, 0.7979, 0.3543], ["H", "2a", 0.1, 0.2289, 0.0557], ["H", "2a", 0.472, 0.0007, 0.8872], ["P", "2a", 0.2457, 0.0184, 0.9137], ["O", "2a", 0.1363, 0.7888, 0.9229], ["O", "2a", 0.2561, 0.1721, 0.0327], ["F", "2a", 0.1966, 0.1471, 0.4644], ["F", "2a", 0.2199, 0.7426, 0.643], ["F", "2a", 0.214, 0.455, 0.244], ["F", "2a", 0.42, 0.4458, 0.8088], ["F", "2a", 0.4102, 0.7513, 0.4072]], "relaxed_in": "r²SCAN+rVV10", "starting_structure": "a calculated one from the Materials Cloud three-dimensional crystals database, as copied in the data set Massive Atomic Diversity"}, "ground_state": {"method": "r²SCAN+rVV10", "program": "our DFT code", "energy_above_hull_meV_per_atom": 462, "magnetic_order": "none"}, "notes_on_the_results": {"notes": ["VASP then ran HSE06 on two of the defect's structures and on the perfect cell, with the atoms held. Those are the states that were stable in r²SCAN or might become so, and the hybrid hasn't tested any other charge. The valence-band top is the perfect cell's highest level, moved by r²SCAN's step from its k-point to the true top, and the gap of 5.0 eV is HSE06's by our DFT code.", "As the Fermi level rises through the gap, the defect's charge goes from 0 to −1. (0/−1) lies 3.14 eV above the valence-band top and 1.90 eV below the conduction-band bottom. No positive state was found to be stable in the gap.", "Counting from the valence-band top, the study from r²SCAN+rVV10's energies, in the same gap, has (0/−1) at 3.08 eV.", "At a charge of 0, with one unpaired electron and 73% of the atoms' spin on one C, its nearest C (at first 1.34 Å away) moves about 0.1 Å inwards. At a charge of −1, its nearest C (at first 1.34 Å away) moves about 0.35 Å inwards.", "HSE06 often makes so wide a gap too narrow, by a few tenths of an eV or, in the widest, by over 2 eV, so levels may lie further from one edge or both than is given, and one just inside the true gap may be missed."]}, "run_times": {"this_property": ["Our DFT code, r²SCAN single point (32 atoms, 36 k-points): 25 s on 4 vCPUs (AMD EPYC).", "Our DFT code, r²SCAN single point (32 atoms, 120 k-points): 19 s on 16 vCPUs (AMD EPYC).", "Our DFT code, r²SCAN single point with band energies, 3 runs (32 atoms): from 14 s (36 k-points, bands at 28 k-points) to 31 s (36 k-points, bands at 85 k-points) on 16 vCPUs, summing to 60 s.", "Our DFT code, HSE06 single point with band energies (32 atoms, 18 k-points, bands at 3 k-points): 2.2 min on 16 vCPUs (Intel Xeon).", "Our DFT code, r²SCAN DFPT Γ-point phonons, permittivity and Born charges with their ground state (32 atoms, 36 k-points, further k-points of its own for the field's response): 2.4 min on 16 vCPUs (Intel Xeon).", "pydefect, finite-size charge corrections, 11 runs: 2 to 3 s each on 4 vCPUs, summing to 26 s.", "Its runs, timed or not, include those on the perfect crystal, and the semilocal search for the defect's structures."]}}